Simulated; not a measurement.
{"formula": "Na10Mn2O9", "space_group": "P-1", "property": "electric field gradients and quadrupole couplings", "method": {"name": "r²SCAN+U (U = 1.7 eV on Mn)", "program": "dft", "known_error": "In our tests on 74 crystals, none a known magnet or with a U, 83 quadrupole couplings lay typically 10% from the measured ones, but small ones can be far off, and in four salts with nearly degenerate d orbitals Fe's Mössbauer splittings were mostly 1.6 to 3 times too large."}, "notes": ["The gradients are for atoms at rest. Vzz is the tensor's principal value of largest size. A coupling is the size of eQVzz/h, for the isotope's tabulated quadrupole moment Q (Stone, IAEA, INDC(NDS)-0833, 2021). A site's number counts its element's sites in the structure's order.", "The gradients are those of the magnetic state, whose order, uneven filling of the orbitals or slight distortion can give a site a gradient or an asymmetry that the structure's symmetry forbids. Where it makes a site's atoms differ, the largest is given. An NQR line leaves out the hyperfine field of that order, which would split it.", "The remaining notes are on the crystal's structure and ground state.", "In our tests on oxides, the gap in r²SCAN with a U missed measured ones by 0.5 eV on average, and was about as often too wide as too narrow.", "r²SCAN+U can choose the wrong magnetic order, or give one to a crystal that really has none."], "caution": "Some of these results are doubtful; see the notes after them.", "values": {"sites": {"Na1": {"Vzz_1e21_V_per_m2": -1.99, "asymmetry": 0.99, "isotope": "23Na", "quadrupole_coupling_size_MHz": 5.01, "highest_NQR_line_MHz": 2.89}, "Na2": {"Vzz_1e21_V_per_m2": -1.68, "asymmetry": 0.94, "Vzz_axis": "at 22° to its shortest bond (to O)", "isotope": "23Na", "quadrupole_coupling_size_MHz": 4.22, "highest_NQR_line_MHz": 2.4}, "Na3": {"Vzz_1e21_V_per_m2": 2.32, "asymmetry": 0.74, "Vzz_axis": "at 90° to its shortest bond (to O)", "isotope": "23Na", "quadrupole_coupling_size_MHz": 5.84, "highest_NQR_line_MHz": 3.17}, "Na4": {"Vzz_1e21_V_per_m2": 1.69, "asymmetry": 0.84, "Vzz_axis": "at 86° to its shortest bond (to O)", "isotope": "23Na", "quadrupole_coupling_size_MHz": 4.25, "highest_NQR_line_MHz": 2.36}, "Na5": {"Vzz_1e21_V_per_m2": 1.56, "asymmetry": 0.61, "Vzz_axis": "at 84° to its shortest bond (to O)", "isotope": "23Na", "quadrupole_coupling_size_MHz": 3.92, "highest_NQR_line_MHz": 2.08}, "Mn": {"Vzz_1e21_V_per_m2": -6.09, "asymmetry": 0.62, "isotope": "55Mn", "quadrupole_coupling_size_MHz": 48.6, "highest_NQR_line_MHz": 13.7}, "O1": {"Vzz_1e21_V_per_m2": 2.26, "asymmetry": 0.71, "isotope": "17O", "quadrupole_coupling_size_MHz": 1.4, "highest_NQR_line_MHz": 0.388}, "O2": {"Vzz_1e21_V_per_m2": 6.93, "asymmetry": 0.33, "isotope": "17O", "quadrupole_coupling_size_MHz": 4.29, "highest_NQR_line_MHz": 1.26}, "O3": {"Vzz_1e21_V_per_m2": -4.76, "asymmetry": 0.4, "isotope": "17O", "quadrupole_coupling_size_MHz": 2.95, "highest_NQR_line_MHz": 0.859}, "O4": {"Vzz_1e21_V_per_m2": 5.19, "asymmetry": 0.69, "isotope": "17O", "quadrupole_coupling_size_MHz": 3.21, "highest_NQR_line_MHz": 0.895}, "O5": {"Vzz_1e21_V_per_m2": 8.49, "asymmetry": 0.4, "isotope": "17O", "quadrupole_coupling_size_MHz": 5.26, "highest_NQR_line_MHz": 1.53}}}, "structure": {"cell": {"a": 6.078, "b": 6.137, "c": 9.039, "alpha": 91.46, "beta": 92.41, "gamma": 117.55}, "sites": [["Na", "2i", 0.0022, 0.313, 0.4071], ["Na", "2i", 0.1248, 0.376, 0.085], ["Na", "2i", 0.1497, 0.9219, 0.2143], ["Na", "2i", 0.3568, 0.0855, 0.8992], ["Na", "2i", 0.4444, 0.2429, 0.5476], ["Mn", "2i", 0.3756, 0.6284, 0.7534], ["O", "1a", 0, 0, 0], ["O", "2i", 0.1385, 0.3749, 0.6448], ["O", "2i", 0.309, 0.6857, 0.9349], ["O", "2i", 0.3561, 0.3977, 0.3033], ["O", "2i", 0.4117, 0.9085, 0.6752]], "relaxed_in": "r²SCAN+U (U = 1.7 eV on Mn)", "starting_structure": "a calculated one from the Alexandria database"}, "ground_state": {"method": "r²SCAN+U", "program": "dft", "energy_above_hull_meV_per_atom": 76, "magnetic_order": "ferromagnetic", "kind_of_order_is_decided_in_this_method": false}, "notes_on_the_results": {"notes": ["Where the asymmetry is near 1, Vzz's sign and axis say little.", "The remaining notes are on the crystal's structure and ground state.", "The magnetic order is undecided, since the lowest states are too close to rank with confidence.", "The gap depends on the order: in r²SCAN+U and on the same k-points, another state, with opposed spins and no net moment, has a gap that is 0.13 eV wider.", "The electrons with a U may settle in several states, and this is the lowest that a search found in this cell."]}, "run_times": {"this_property": ["r²SCAN+U single point with electric field gradients (21 atoms, 144 k-points, spin-polarised): 54 s on 16 vCPUs (Intel Xeon)."]}}